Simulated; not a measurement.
{"formula": "CdNiSnO4", "space_group": "Imma", "property": "Mössbauer parameters", "of": {"nucleus": "119Sn"}, "method": {"name": "r²SCAN", "program": "dft", "known_error": "In our tests its isomer shifts missed 27 measured ones by 0.12 mm/s on average, and its splittings were typically a quarter off, and too large for tin(II)."}, "notes": ["The parameters are for atoms at rest. Velocities are for the γ ray of 23.87 keV. They are calculated without the U, on the structure and in the magnetic order that r²SCAN+U gave. The splitting has the sign of eQVzz, for the excited level's tabulated quadrupole moment Q of −132 mb (Stone, IAEA, INDC(NDS)-0833, 2021).", "The hyperfine field rests on the calculated magnetic order, leaves out its orbital and dipolar parts, and isn't given as a value. At Sb in Pd₂MnSb it was 15% too large (Phys. Rev. C 13, OSTI 7362589).", "The isomer shift is against CaSnO₃ or SnO₂, from the density at the nucleus by a straight line that is fitted to the measured shifts of 27 sites. How well it ranks similar crystals hasn't been tested.", "Spin–orbit coupling is left out, which can move the gradients at and beside Sn. In our tests it moved some heavy elements' by next to nothing, and Bi's in Bi₂Se₃ by over half.", "The gradients are those of the magnetic state, whose order, uneven filling of the orbitals or slight distortion can give a site a gradient or an asymmetry that the structure's symmetry forbids.", "The remaining notes are on the crystal's structure and ground state.", "In our tests on oxides of divalent Mn or Ni, the gap in r²SCAN with a U was mostly too narrow, by up to 1.8 eV.", "r²SCAN+U can choose the wrong magnetic order, or give one to a crystal that really has none."], "values": {"sites": {"Sn": {"isomer_shift_mm_per_s": 0.32, "quadrupole_splitting_mm_per_s": 1.01, "Vzz_1e21_V_per_m2": -11.2, "asymmetry": 0.75, "Vzz_axis": "at 14° to its shortest bond (to O)", "contact_hyperfine_field_T": null}}}, "structure": {"cell": {"a": 6.232, "b": 6.38, "c": 8.86}, "sites": [["Cd", "4e", 0, 0.25, 0.638], ["Ni", "4c", 0.25, 0.25, 0.25], ["Sn", "4a", 0, 0, 0], ["O", "8h", 0, 0.0332, 0.2287], ["O", "8i", 0.2196, 0.25, 0.0091]], "relaxed_in": "r²SCAN+U (U = 2.4 eV on Ni)", "starting_structure": "a calculated one from the Alexandria database"}, "ground_state": {"method": "r²SCAN+U", "program": "dft", "energy_above_hull_meV_per_atom": 0, "magnetic_order": "antiferromagnetic"}, "notes_on_the_results": {"notes": ["At Sn the calculation gives a contact hyperfine field of zero.", "By Löwdin's projections, Sn's valence shell holds 0.87 s and 1.52 p electrons, of which the p orbital along the axis of Vzz holds 0.52 electrons, and the two across it 0.50 each on average. These counts move charge from anions to cations, so they compare only between sites with like neighbours, and to about 0.03 electron. In our tests an imbalance of under 0.2 electron followed the gradient poorly. In a few test crystals an s electron was worth about +3.6 mm/s of shift, and a p electron −0.4."]}, "run_times": {"this_property": ["r²SCAN single point (28 atoms, 36 k-points, spin-polarised): 49 s on 4 vCPUs (Intel Xeon).", "r²SCAN single point (28 atoms, 120 k-points, spin-polarised): 23 s on 16 vCPUs (Intel Xeon).", "r²SCAN single point with electric field gradients (28 atoms, 120 k-points, spin-polarised): 32 s on 16 vCPUs (Intel Xeon).", "r²SCAN single point (28 atoms, 120 k-points, spin-polarised): 54 s on 16 vCPUs (Intel Xeon).", "Together these used 32 vCPU-minutes."]}}